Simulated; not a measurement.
{"formula": "ZnGeF4", "space_group": "P-1", "property": "infrared spectrum", "method": {"name": "r²SCAN+rVV10, from the harmonic vibrations at Γ and the Born charges, with the response to a field in r²SCAN", "program": "dft", "known_error": "In our tests of r²SCAN on 200 measured infrared and Raman lines of 41 crystals, half of the frequencies were within 1.6% and nine in ten within 7%, soft ones worst, but no intensity was compared with a measurement."}, "notes": ["By symmetry, the optical modes are 15Ag, seen in Raman spectra alone; and 18Au, seen in infrared spectra alone.", "Only a few kinds of bond are examined in naming a mode's motion, so it may also stretch others.", "The lines are at their harmonic, transverse frequencies. Stability away from Γ wasn't calculated. Intensities are areas, averaged over directions and for a mole of the formula as it's written. A relative one has the largest as 100, and is null where symmetry forbids the line. Only the main shares of the kinetic energy are given.", "The remaining notes are on the crystal's structure and ground state.", "The gap of a halide in r²SCAN+rVV10 is typically 25 to 35% too narrow, by our tests."], "caution": "Some of these results are doubtful; see the notes after them.", "structure": {"cell": {"a": 4.993, "b": 5.14, "c": 7.16, "alpha": 68.87, "beta": 66.49, "gamma": 85.5}, "sites": [["Zn", "1a", 0, 0, 0], ["Zn", "1e", 0.5, 0.5, 0], ["Ge", "2i", 0.2126, 0.7075, 0.5902], ["F", "2i", -0.0219, 1.0226, 0.287], ["F", "2i", 0.1668, 0.4464, 0.3099], ["F", "2i", 0.2179, 0.4126, 0.8584], ["F", "2i", 0.3863, 0.8674, 0.9058]], "relaxed_in": "r²SCAN+rVV10", "starting_structure": "a calculated one from the Alexandria database"}, "values": {"infrared_active_lines": 18, "strongest_line_cm-1": 400, "its_intensity_km_per_mol": 257, "total_intensity_km_per_mol": 1640, "highest_polar_longitudinal_frequency_cm-1": 604, "lines": [{"frequency_cm-1": 78, "symmetry": "Au", "relative_intensity": 16, "raman_active": false, "kinetic_energy": "F 53%, Ge 36%"}, {"frequency_cm-1": 86, "symmetry": "Au", "relative_intensity": 19, "raman_active": false, "kinetic_energy": "Zn 59%, F 25%, Ge 16%"}, {"frequency_cm-1": 91, "symmetry": "Ag", "relative_intensity": null, "raman_active": true, "kinetic_energy": "Ge 57%, F 43%"}, {"frequency_cm-1": 102, "symmetry": "Au", "relative_intensity": 1, "raman_active": false, "kinetic_energy": "Zn 69%, F 31%"}, {"frequency_cm-1": 108, "symmetry": "Au", "relative_intensity": 23, "raman_active": false, "kinetic_energy": "Zn 43%, F 34%, Ge 23%"}, {"frequency_cm-1": 108, "symmetry": "Ag", "relative_intensity": null, "raman_active": true, "kinetic_energy": "F 66%, Ge 34%"}, {"frequency_cm-1": 113, "symmetry": "Ag", "relative_intensity": null, "raman_active": true, "kinetic_energy": "Ge 63%, F 37%"}, {"frequency_cm-1": 122, "symmetry": "Au", "relative_intensity": 31, "raman_active": false, "kinetic_energy": "F 65%, Zn 29%"}, {"frequency_cm-1": 148, "symmetry": "Ag", "relative_intensity": null, "raman_active": true, "kinetic_energy": "F 53%, Ge 47%"}, {"frequency_cm-1": 155, "symmetry": "Au", "relative_intensity": 8, "raman_active": false, "kinetic_energy": "F 47%, Zn 46%"}, {"frequency_cm-1": 166, "symmetry": "Ag", "relative_intensity": null, "raman_active": true, "kinetic_energy": "F 86%"}, {"frequency_cm-1": 179, "symmetry": "Au", "relative_intensity": 29, "raman_active": false, "kinetic_energy": "F 50%, Zn 46%"}, {"frequency_cm-1": 183, "symmetry": "Au", "relative_intensity": 19, "raman_active": false, "kinetic_energy": "F 50%, Zn 44%"}, {"frequency_cm-1": 197, "symmetry": "Ag", "relative_intensity": null, "raman_active": true, "kinetic_energy": "F 89%"}, {"frequency_cm-1": 226, "symmetry": "Au", "relative_intensity": 16, "raman_active": false, "kinetic_energy": "Zn 42%, F 32%, Ge 26%"}, {"frequency_cm-1": 238, "symmetry": "Ag", "relative_intensity": null, "raman_active": true, "kinetic_energy": "F 90%"}, {"frequency_cm-1": 240, "symmetry": "Au", "relative_intensity": 2, "raman_active": false, "kinetic_energy": "F 75%, Zn 17%", "motion": "stretches Zn–F"}, {"frequency_cm-1": 246, "symmetry": "Ag", "relative_intensity": null, "raman_active": true, "kinetic_energy": "F 98%"}, {"frequency_cm-1": 270, "symmetry": "Ag", "relative_intensity": null, "raman_active": true, "kinetic_energy": "F 92%", "motion": "stretches Zn–F"}, {"frequency_cm-1": 270, "symmetry": "Au", "relative_intensity": 69, "raman_active": false, "kinetic_energy": "F 82%"}, {"frequency_cm-1": 296, "symmetry": "Au", "relative_intensity": 33, "raman_active": false, "kinetic_energy": "F 80%"}, {"frequency_cm-1": 302, "symmetry": "Ag", "relative_intensity": null, "raman_active": true, "kinetic_energy": "F 94%", "motion": "stretches Zn–F"}, {"frequency_cm-1": 314, "symmetry": "Ag", "relative_intensity": null, "raman_active": true, "kinetic_energy": "F 98%"}, {"frequency_cm-1": 317, "symmetry": "Au", "relative_intensity": 38, "raman_active": false, "kinetic_energy": "F 80%, Zn 15%", "motion": "stretches Zn–F"}, {"frequency_cm-1": 337, "symmetry": "Au", "relative_intensity": 62, "raman_active": false, "kinetic_energy": "F 90%", "motion": "stretches Ge–F"}, {"frequency_cm-1": 362, "symmetry": "Ag", "relative_intensity": null, "raman_active": true, "kinetic_energy": "F 84%, Ge 16%", "motion": "stretches Ge–F"}, {"frequency_cm-1": 393, "symmetry": "Au", "relative_intensity": 23, "raman_active": false, "kinetic_energy": "F 57%, Zn 43%", "motion": "stretches Zn–F"}, {"frequency_cm-1": 397, "symmetry": "Ag", "relative_intensity": null, "raman_active": true, "kinetic_energy": "F 87%", "motion": "stretches Ge–F"}, {"frequency_cm-1": 400, "symmetry": "Au", "relative_intensity": 100, "raman_active": false, "kinetic_energy": "F 82%, Ge 15%", "motion": "stretches Ge–F"}, {"frequency_cm-1": 492, "symmetry": "Au", "relative_intensity": 92, "raman_active": false, "kinetic_energy": "F 82%, Ge 18%", "motion": "stretches Ge–F"}, {"frequency_cm-1": 504, "symmetry": "Ag", "relative_intensity": null, "raman_active": true, "kinetic_energy": "F 86%", "motion": "stretches Ge–F and Zn–F"}, {"frequency_cm-1": 520, "symmetry": "Ag", "relative_intensity": null, "raman_active": true, "kinetic_energy": "F 96%", "motion": "stretches Zn–F"}, {"frequency_cm-1": 548, "symmetry": "Au", "relative_intensity": 57, "raman_active": false, "kinetic_energy": "F 79%, Zn 21%", "motion": "stretches Zn–F"}]}, "ground_state": {"method": "r²SCAN+rVV10", "program": "dft", "energy_above_hull_meV_per_atom": 76, "magnetic_order": "none"}, "notes_on_the_results": {"notes": ["The second strongest line, at 492 cm⁻¹, is 92% as strong as the strongest, so a small error could make them change places.", "The Born charges, as means over directions and each element's atoms, are 2.36 for Zn, 2.52 for Ge and −1.22 for F. A line's dipole needn't follow from the mean Born charges, since their principal values run from −2.19 to −0.60 for F."]}, "run_times": {"this_property": ["r²SCAN+rVV10 finite-difference Γ-point phonons with their ground state (12 atoms, 72 k-points): 89 s on 16 vCPUs (Intel Xeon).", "r²SCAN DFPT permittivity and Born charges with their ground state (12 atoms, 72 k-points, further k-points of its own for the field's response): 15 s on 16 vCPUs (AMD EPYC).", "Together these used 28 vCPU-minutes."]}}